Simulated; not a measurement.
{"formula": "Mg(VO)2(PO4)2", "space_group": "C2", "property": "relaxed structure and formation energy", "method": {"name": "r²SCAN+U (U = 1 eV on V)", "program": "dft", "known_error": "On oxides and halides with a U in our tests, it missed measured formation enthalpies by 0.03 eV per atom and volumes by 1% on average. Its competing phases and elements may have used any of our builds. Put on one zero, their energies agreed within 0.13 meV per atom in nine of ten, but about one magnetic run in fifty ended in another state."}, "notes": ["A learned potential took the relaxation's first steps, and DFT finished it. No distortion of lower symmetry was looked for, except any that an order of spins or orbitals brings, so the crystal may be unstable against one.", "The hull is built from a list of measured and predicted phases of these elements, in the same method. Most of those were relaxed by a learned potential and then loosely by DFT, which in a few left the potential's cell as it was.", "The energies of the metals with a U, and of O₂, F₂ and Cl₂, each have a shift that is fitted to measured formation enthalpies.", "A label such as O1 counts that element's sites, in the structure's order.", "The formation energy is relative to hcp Mg, V's fitted energy, black P (measured enthalpies usually start from red P or else from white P, which lies higher) and O₂'s fitted energy.", "In our tests on six oxides and oxyhalides of Ti or V with one d electron, the gap in r²SCAN with a U was 0.1 to 0.7 eV too narrow in three, but about 0.8 too wide in the three whose measured gaps are only 0.1 to 0.2 eV.", "r²SCAN+U can choose the wrong magnetic order, or give one to a crystal that really has none.", "A U can give moments to a compound with one d electron that really has none, as it does the metal SrVO₃, and VO₂, whose ions really pair."], "caution": "Some of these results are doubtful; see the notes after them.", "values": {"formation_energy_eV_per_atom": -2.579, "energy_above_hull_meV_per_atom": 60, "band_gap_eV": 1.95, "gap_is_direct": false, "least_direct_gap_eV": 2.07, "density_g_per_cm3": 3.12, "volume_Å3_per_atom": 12.34, "magnetic_order": "ferromagnetic", "kind_of_order_is_decided_in_this_method": false, "net_moment_μB_per_formula_unit": 2.0, "dimensions_of_bonding": 3, "is_polar": true, "nearest_neighbours_Å": {"P–O": 1.52, "V–O": 1.6, "Mg–O": 2.03}, "neighbours": {"Mg": "6 O (2 at 2.03 and 4 at 2.14 Å)", "V": "5 O (1 at 1.60 and 4 at 1.92 to 2.04 Å) [VO₅ square pyramid]", "P": "4 O (1 at 1.52, 1 at 1.53 and 2 at 1.56 Å)", "O1": "1 V at 1.60 Å and 1 Mg at 2.03 Å", "O2 and O4": "1 P at 1.56 Å, 1 V at 2.01 to 2.04 Å and 1 Mg at 2.14 Å", "O3 and O5": "1 P at 1.52 to 1.53 Å and 1 V at 1.92 to 1.94 Å (P–O–V 125 to 138°)"}, "shortest_distances_of_other_pairs_Å": {"Mg–V": 3.14}, "lowest_mixture_of_other_formulas": [{"formula": "V4O5(PO4)2", "space_group": "P1", "share_of_atoms": 0.633, "formation_energy_eV_per_atom": -2.478, "structure_is_from": "the Materials Project"}, {"formula": "Mg2P2O7", "space_group": "P2_1/c", "share_of_atoms": 0.367, "formation_energy_eV_per_atom": -2.866, "structure_is_from": "the Materials Project"}], "energy_above_that_mixture_meV_per_atom": 42}, "structure": {"cell": {"a": 9.454, "b": 6.238, "c": 6.298, "beta": 94.77}, "sites": [["Mg", "2a", 0, 0, 0], ["V", "4c", 0.2053, 0.7118, 0.7548], ["P", "4c", 0.2445, 0.224, 0.7465], ["O", "4c", 0.1266, 0.1958, 0.1913], ["O", "4c", 0.1438, 0.7368, 0.0571], ["O", "4c", 0.1455, 0.4172, 0.7476], ["O", "4c", 0.15, 0.0219, 0.7655], ["O", "4c", 0.1704, 0.7151, 0.4477]], "relaxed_in": "r²SCAN+U (U = 1 eV on V)", "before_relaxation": {"source": "a calculated one from the Materials Project", "space_group": "C2", "cell": {"a": 9.674, "b": 6.316, "c": 6.369, "beta": 95.79}, "sites": [["Mg", "2a", 0, 0, 0], ["V", "4c", 0.2058, 0.7136, 0.7516], ["P", "4c", 0.244, 0.2251, 0.7473], ["O", "4c", 0.125, 0.1962, 0.1909], ["O", "4c", 0.1461, 0.7389, 0.0529], ["O", "4c", 0.1466, 0.4182, 0.743], ["O", "4c", 0.1502, 0.0245, 0.7631], ["O", "4c", 0.1704, 0.7146, 0.4423]]}}, "notes_on_the_results": {"notes": ["The lowest orders that were compared lie within 1 meV per magnetic atom of each other, so in this method the crystal would order only below about 10 K, if at all, unless other pairs of spins couple more strongly.", "Through its 6 O, Mg shares edges with 2 V, and corners with 2 V and 4 P. Through its 5 O, V shares an edge with 1 Mg, and corners with 1 Mg and 4 P. Through its 4 O, P shares corners with 2 Mg and 4 V.", "The crystal lies 60 meV per atom above another structure of this formula, one built by analogy with a form of NiV₂P₂O₁₀, in space group P2_1/c. That structure has a formation energy of −2.638 eV per atom and 11.4 Å³ per atom, and is listed with 30 atoms in its primitive cell. On its own mesh of k-points, that structure's gap is 1.8 eV in r²SCAN+U (a full calculation may find another magnetic order, and a gap that differs by about 1 eV).", "The magnetic order is undecided, since the lowest states are too close to rank with confidence.", "The gap depends on the order: in r²SCAN+U and on the same k-points, another state, with opposed spins and no net moment, has a gap that is 0.07 eV wider.", "Occupations of the d shells' natural orbitals, out of 1 for each spin, with U = 1 eV on V: V, majority 0.99, 0.37, 0.28, 0.26, 0.24 and minority 0.31, 0.24, 0.22, 0.20, 0.09.", "The electrons with a U may settle in several states, and this is the lowest that a search found in this cell.", "The band gap is indirect, from the zone-boundary point k = (1, 0, 0) to the zone-boundary point k = (0.5, 0.5, −0.5). Both edges of the gap belong to the majority spin. The least direct gap within one spin lies at a point near k = (0.7, 0, 0.34). Here k is in the reciprocal axes of the conventional cell."]}, "run_times": {"relaxation_and_ground_state": ["The learned potential PET-OMat, first guess at the structure, which DFT may not use (15 atoms): 12 s on 4 vCPUs (AMD EPYC).", "r²SCAN+U single point, 9 runs (15 atoms): from 11 s (48 k-points, light settings) to 35 s (48 k-points, spin-polarised, light settings) on 4 vCPUs (Intel Xeon), summing to 3.5 min.", "r²SCAN+U single point, 9 runs (spin-polarised): from 7 s (30 atoms, 24 k-points, light settings) to 33 s (30 atoms, 108 k-points) on 16 vCPUs, summing to 2.0 min.", "r²SCAN+U search for the lowest filling of the orbitals, 2 runs (15 atoms, 18 k-points, spin-polarised, light settings): 19 to 20 s each on 4 vCPUs (Intel Xeon).", "r²SCAN+U relaxation (15 atoms, 48 k-points, spin-polarised, 7 steps): 10 s on 16 vCPUs (AMD EPYC).", "r²SCAN+U single point with band energies, 2 runs (15 atoms, 216 k-points, spin-polarised): 14 s (bands at 33 k-points) and 56 s (bands at 107 k-points) on 16 vCPUs.", "Together these used 70 vCPU-minutes."]}}